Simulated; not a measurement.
{"formula": "CaY2BiO6", "space_group": "R3", "property": "band gap and magnetic moments under pressure", "method": {"name": "r²SCAN, from cells of slightly less and more volume with the shape and atoms relaxed, at 0 K", "program": "dft", "known_error": "In our tests of r²SCAN on nine mostly stiff crystals without moments, the gap's dE/d ln V was on average 1.0 eV from the measured one and its dE/dP 7 meV per GPa, though a soft crystal's error per GPa can be many times that, and those tests say nothing of a magnet's slopes."}, "notes": ["The slopes leave out spin–orbit coupling, which can change them.", "The remaining notes are on the crystal's structure and ground state.", "r²SCAN can choose the wrong magnetic order, or give one to a crystal that really has none."], "caution": "Some of these results are doubtful; see the notes after them.", "values": {"gap_slope_with_pressure_meV_per_GPa": 2.8, "gap_slope_with_log_volume_eV": -0.32, "least_direct_gap_slope_with_log_volume_eV": -0.23, "log_moment_slope_with_log_volume": 0.28, "hydrostatic_bulk_modulus_GPa": 117}, "structure": {"cell": {"a": 5.832, "c": 15.132}, "sites": [["Ca", "3a", 0, 0, 0], ["Y", "3a", 0, 0, 0.2194], ["Y", "3a", 0, 0, 0.7198], ["Bi", "3a", 0, 0, 0.5071], ["O", "9b", 0.0399, 0.3679, 0.7813], ["O", "9b", 0.0571, 0.6802, 0.2772]], "relaxed_in": "r²SCAN", "starting_structure": "a calculated one from the Alexandria database"}, "ground_state": {"method": "r²SCAN", "program": "dft", "energy_above_hull_meV_per_atom": 79, "band_gap_eV": 0.6, "band_gap_with_spin_orbit_eV": 0.6, "magnetic_order": "antiferromagnetic", "kind_of_order_is_decided_in_this_method": false}, "notes_on_the_results": {"notes": ["With 2% less and more volume (steps of 0.02 in ln V), and the shape and atoms relaxed, in the same magnetic order, the pressure changes by +2.42 and −2.27 GPa, which is a bulk modulus of 117 GPa. Each 1% of volume changes a by 0.22% and c by 0.56%.", "The r²SCAN gap changes by +6 meV when squeezed and by −7 meV when stretched, so dE/d ln V is −0.32 eV and dE/dP is 2.8 meV per GPa.", "The least direct gap changes by +5 meV when squeezed and by −4 meV when stretched, so its dE/d ln V is −0.23 eV and its dE/dP is 1.9 meV per GPa.", "The integral of the spin density's size, which is 0.11 μB per atom, changes by −0.57% when squeezed and by +0.56% when stretched, so d ln m/d ln V is 0.28.", "A slope of under 1 eV in the volume is within the method's error, so even its sign is unsure.", "The remaining notes are on the crystal's structure and ground state.", "The magnetic order is undecided, since the lowest states are too close to rank with confidence.", "The gap depends on the order: in r²SCAN and on the same k-points, another state, with a net moment of 1.0 μB per formula unit, has a gap that is 0.35 eV narrower.", "Where a spin is spread over several atoms, as here, the gap in r²SCAN was typically about half of HSE06's in our tests.", "By the formula's charges, its Bi has a partly filled s shell, so in the real crystal those ions may split into two valences, and have no moments. In our tests the lowest forms of BaBiO₃, SrBiO₃ and BiO₂ had two Bi sites and no moments."]}, "run_times": {"this_property": ["r²SCAN relaxation in a fixed cell, 5 runs (20 atoms, 196 k-points, spin-polarised): from 35 s to 76 s (both of those: 4 steps) on 16 vCPUs (Intel Xeon), summing to 4.5 min.", "r²SCAN single point with band energies, 3 runs (20 atoms, 196 k-points, bands at 27 k-points, spin-polarised): 25 to 70 s each on 16 vCPUs (Intel Xeon), summing to 2.6 min.", "Together these used 1.9 vCPU-hours."]}}